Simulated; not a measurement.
{"formula": "NaNiPO4", "space_group": "Pnma", "property": "altermagnetism and spin splitting", "method": {"name": "r²SCAN+U (U = 2.4 eV on Ni)", "program": "dft", "known_error": "Its classing of a given order agreed with a second analysis for all 137 antiferromagnets in our tests, and r²SCAN overstated the largest splitting by 40% in the one metal that we set against photoemission (Yang et al., arXiv:2405.12575)."}, "notes": ["A mean splitting is over a k-mesh with points where symmetry allows no splitting, which in our tests made it typically 5% too low, and can hide most of a small one.", "The remaining notes are on the crystal's structure and ground state.", "In our tests on oxides of divalent Mn or Ni, the gap in r²SCAN with a U was mostly too narrow, by up to 1.8 eV.", "r²SCAN+U can choose the wrong magnetic order, or give one to a crystal that really has none."], "values": {"is_altermagnet": true, "largest_spin_moment_within_a_sphere_μB": 1.72, "wave_type": "d", "mean_splitting_in_the_top_1_eV_of_filled_states_eV": 0.018, "mean_splitting_in_the_bottom_1_eV_of_empty_states_eV": 0.003, "largest_splitting_in_those_filled_states_eV": 0.114, "is_clearly_below_other_sorts_of_order": true, "best_other_order_less_best_altermagnet_meV_per_magnetic_atom": 1.2}, "structure": {"cell": {"a": 8.819, "b": 6.682, "c": 4.984}, "sites": [["Na", "4c", 0.1466, 0.25, 0.477], ["Ni", "4a", 0, 0, 0], ["P", "4c", 0.3225, 0.25, 0.9678], ["O", "4c", 0.1449, 0.25, 0.9535], ["O", "4c", 0.382, 0.25, 0.261], ["O", "8d", 0.1224, 0.5631, 0.3218]], "relaxed_in": "r²SCAN+U (U = 2.4 eV on Ni)", "starting_structure": "a calculated one from the Materials Cloud three-dimensional crystals database, as copied in the data set Massive Atomic Diversity"}, "ground_state": {"method": "r²SCAN+U", "program": "dft", "energy_above_hull_meV_per_atom": 0, "magnetic_order": "antiferromagnetic"}, "notes_on_the_results": {"notes": ["In the calculated order, spins are opposed in all of the Ni–Ni pairs at 3.34 Å. The real crystal's pattern can be another.", "It is an altermagnet, of d-wave type. No translation or inversion takes one spin's atoms to the other's, but a twofold screw rotation does. So the two spins' bands are split, with a sign that changes across two surfaces through Γ. Of the orders that were searched, the best that isn't an altermagnet lies 1.2 meV per Ni higher. That compares the best order of each sort on the structure and k-points of the search's rougher runs, and so leaves out what each gains by relaxing. An order that alternates from cell to cell is no altermagnet. For each of the 7 distinct ways to double the cell, the one that is most like this order was also run, with no atom moved from this order's own relaxed structure. The lowest of those, which alternates across the (100) planes, lies 1.4 meV per Ni higher. The energy that is given for the best other order counts the lowest of the doubled cells too.", "The splittings leave out spin–orbit coupling, and are between each band and the same band of the other spin at its k-point. The largest splitting found in the top 1 eV of the filled states is 0.11 eV, between −1.04 and −0.93 eV from the valence top, at a point near k = (0.25, 0.33, 0.43). Bands are paired in order of energy, which understates a splitting where they cross. Here k is in the reciprocal axes of the conventional cell."]}, "run_times": {"this_property": ["r²SCAN+U single point, 8 runs (spin-polarised): from 17 s (28 atoms, 96 k-points) to 64 s (56 atoms, 48 k-points) on 16 vCPUs (AMD EPYC), summing to 5.9 min."]}}